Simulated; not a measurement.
{"defect": "Ti in place of Si", "place": "1.3 Å into the amorphous SiO₂ from interface 1, strained Si₀.₇₅Ge₀.₂₅(001) under SiO₂", "stack": "SiO₂ on strained Si₀.₇₅Ge₀.₂₅(001)", "series": ["an impurity on one Si site of amorphous SiO₂ (at atom Si131) in a stack of SiO₂ on strained Si₀.₇₅Ge₀.₂₅(001), by its element"], "model": "The clean cell has 208 atoms and is 10.9 × 10.9 Å in the plane. It repeats 18 Å of Si₀.₇₅Ge₀.₂₅ and 12 Å of amorphous SiO₂, with no vacuum. In the plane the Si₀.₇₅Ge₀.₂₅ has r²SCAN's lattice constant of Si (a = 5.444 Å). The alloy is ordered, but its atoms that bond to the film's anions are all Si, and so are those that bear H. Its band edges are those of a 16-atom cell of another order, which in r²SCAN lay within 0.06 eV (about 10% of the gap) of the mean of six random 64-atom ones. The film is one small, fully bonded network of about 2.2 g/cm³, which stands in for the glass. The channel's atoms with one, two and three bonds to O number 2, 5 and 2 at interface 1, and 2, 5 and 0 at interface 2. The cell has the bonds of a model of SiO₂ on Si(001). That is one of 48 networks that were annealed by switching bonds under a model of springs, with six H atoms on chosen sorts of site. The learned potential PET-MAD relaxed the lowest, and r²SCAN chose among eight for a low energy, a clean gap, a small field in the channel and a usual density. The cell was aged until 47 anneals and pushes with PET-MAD proposed nothing that r²SCAN put 0.01 eV lower. r²SCAN then relaxed its atoms and its period. A real interface has many local structures, and this is only one. The disorder of so small a cell leaves a built-in field of about 0.5 V/nm in the film, in HSE06, which shifts its levels with depth. The alloy's order has two planes of pure Si and two of half Ge in turn, which a trend with depth will follow. The three planes beside interface 2 have no Ge.", "method": "Plane-wave PAW DFT in our DFT code, with waves that fade out about a cutoff of 510 eV and end at 561, the one k-point (¼, ¼, ¼) and 0.01 eV of Gaussian smearing. The meta-GGA r²SCAN and the screened hybrid HSE06 each relaxed all the atoms, at a fixed lattice. The learned potential PET-MAD, which knows no charge, relaxed 44 starts near this site and proposed 8 forms. Rough neutral single points, and then the relaxed states' orbitals, suggested which charges could be stable with the Fermi level between about -1.6 and 2.5 eV on HSE06's scale below. No charge past ±4 was tried, nor past ±2 in a cell that differs from the clean one only by an O atom or an added H. r²SCAN relaxed the likeliest forms, and some that were built by rule, with the charge 0, −1, −2, −3 or −4. In each charge that it held, it also relaxed any new form among the lowest two that another learned potential found from those forms and 32 or more distortions. That search had two rounds, whose starts and forms are counted together, repeats included. The second had more and other distortions, and handed up to twice as many forms to r²SCAN. HSE06 relaxed the lowest of them and further starts, with the charge 0 or −1. Each charge's lowest state was then solved again, in every functional, with a free spin and a search for lower electronic states. A charge counts only if it stays at the defect. Its periodic images are removed by this study's own solution of Komsa and Pasquarello's model, with a Gaussian charge and a fitted dipole between layers of calculated permittivity, lined up at the far atoms. As a check, HSE06 relaxed each state again in a cell of twice the area, without that search. A layer's band edges are calculated apart, in the same functional on a k-mesh, and lined up by the potential at its inner atoms. They are the bulk material's, and lack a thin layer's confinement, though a monolayer's are those of the lone sheet. A crystal's have r²SCAN's shift from spin–orbit coupling, which nothing else has, and a glass's lie in the tails of its bands. No energy has vibrations or temperature.", "known_errors": "Against 10 measured levels of dangling bonds at Si and SiC under SiO₂, HSE06 was 0.58 eV off on average (28% of the gap). That failed our check, as it did no better between like cases than predicting no change. On Si its +1/0 levels were on average 0.31 eV too low (28%), and its 0/−1 levels 0.13 eV too high (12%). On SiC those of a C adatom over a second-layer C, which may not be the measured centre, were 2.01 eV too high (62%). Against 46 measured levels of main-group defects in bulk crystals, placed in the middle of such stacks' channels, HSE06 gave a value for 43, and was 0.13 eV off on average (7% of the gap). That missed our marks, but beat predicting no change between like cases. Against 24 measured levels of transition metals placed likewise, HSE06 was 0.18 eV off on average (13% of the gap). That passed our check. Against 9 measured levels in insulators, which are less surely assigned, HSE06 gave a value for 7, and was 0.54 eV off on average (8% of the insulator's calculated gap), mostly too low. That missed our marks, but beat predicting no change between like cases. Against 36 measured valence offsets at insulators, HSE06 was 0.73 eV off on average (36% of their size), mostly too low. That missed our marks, but beat predicting no change between like cases. HSE06's isotropic hyperfine couplings were a median of 22% from 9 measured ones. That missed our marks, but beat predicting no change between like cases. A 4×4 k-mesh moved r²SCAN's formation energies of seven defects by up to 0.03 eV (about 1%) in a stack on Si that is 12 Å wide, and a Si vacancy's by 0.18 eV (about 5%) in one of 11 Å. The search for forms had one round unless the method says two, and it can miss a lower one, above all in a glass. After one round, a harder search put some charge over 0.1 eV lower in r²SCAN in 18 of 70 random defects, by 0.55 eV on average (19% of those formation energies) and up to 1.3. After two, a third round did so in 8 of 50 others, by 0.47 eV on average (23% of those formation energies) and up to 1.0. A state with fewer than two unpaired electrons had our DFT code's light search for lower electronic states, and its standard one lowered none of 180 such states. In 139 defects, VASP's r²SCAN levels on the same structures differed by 0.02 eV on average (0.8% of the first layer's HSE06 gap).", "notes": ["None of the other charges that were tried gave HSE06 a deep level in that range. This cell can't show a shallow level.", "The defect may have further levels in its own layer's wider gap, since a charge whose orbital lies in the bands of Si₀.₇₅Ge₀.₂₅ can't be kept on it here."], "conventions": "Edges, levels and orbitals count from each functional's own valence edge of Si₀.₇₅Ge₀.₂₅, where that layer comes nearest to the defect. A formation energy has the Fermi level there, and exchanges atoms with hcp Ti and Si. A solid element has its r²SCAN structure, a dense k-mesh, and no spin unless it's Cr, Mn, Fe, Co or Ni. A hybrid's energy for a metal is a doubtful zero, as the program often warned there of an unstable state, and its search lowered Co and Ni by 0.1 to 0.3 eV an atom. Atoms keep their numbers in the clean stack. The near atoms' places count from the defect's centre, with z across the layers. Each is at its periodic image nearest that, so a bond may cross the cell's edge. An IAO charge is an atom's charge in our DFT code's intrinsic atomic orbitals.", "the_site_in_the_clean_stack_in_HSE06": {"atoms": [{"atom": "Si131", "bonds_angstrom": ["O 1.610", "O 1.615", "O 1.623", "O 1.629"], "bond_angles_degrees": [106.8, 107.3, 109.0, 110.2, 111.5, 112.0], "iao_charge": 1.83}]}, "band_edges_eV": {"HSE06": {"Si₀.₇₅Ge₀.₂₅": {"valence": 0.0, "conduction": 0.91}, "amorphous SiO₂": {"valence": -3.82, "conduction": 3.65}}, "HISS": {"Si₀.₇₅Ge₀.₂₅": {"valence": 0.0, "conduction": 1.17}, "amorphous SiO₂": {"valence": -4.35, "conduction": 4.2}}, "TASK": {"Si₀.₇₅Ge₀.₂₅": {"valence": 0.0, "conduction": 0.84}, "amorphous SiO₂": {"valence": -3.64, "conduction": 4.85}}, "r²SCAN": {"Si₀.₇₅Ge₀.₂₅": {"valence": 0.0, "conduction": 0.57}, "amorphous SiO₂": {"valence": -3.22, "conduction": 3.14}}, "G₀W₀ from HSE06, in the bulk crystal, on HSE06's scale, with no like correction to the defect's levels": {"known_error": "G₀W₀'s edges aren't shown to be better than the hybrids'. It has no vertex terms or vibrations, its gap of Si is 1.41 eV, or 26% over the 1.12 measured at room temperature, and a start from r²SCAN made seven crystals' gaps 6 to 15% narrower.", "Si₀.₇₅Ge₀.₂₅": {"valence": -0.55, "conduction": 0.63}}}, "lowest held charges as the Fermi level rises through the gap of Si₀.₇₅Ge₀.₂₅": {"HSE06": ["0"], "HISS": ["0"], "TASK": ["0"], "r²SCAN": ["0"]}, "charge_states": [{"charge": "0", "formation_energy_eV": {"HSE06": -0.75, "HISS": -0.71, "r²SCAN": -0.66}, "in_HSE06": {"net_spin_moment_mu_B": 0, "atoms": [{"atom": "Ti209", "bonds_angstrom": {"O190": 1.774, "O196": 1.787, "O204": 1.799, "O191": 1.818}, "bond_angles_degrees": [106.3, 107.2, 108.1, 108.8, 109.2, 116.8], "iao_charge": 1.57}], "new_bonds_angstrom": {"O190–Ti209": 1.77, "O191–Ti209": 1.82, "O196–Ti209": 1.79, "O204–Ti209": 1.8}, "largest_move_of_a_host_atom_angstrom": {"within 5 Å": 0.33, "beyond": 0.23}, "included_correction_for_periodic_images_eV": 0.0, "near_atoms_angstrom": {"Ti209": [0.0, 0.0, 0.0], "O190": [1.48, -0.45, -0.87], "O196": [-0.72, 1.36, -0.91], "O204": [0.48, 0.63, 1.61], "O191": [-1.16, -1.4, -0.02], "Si134": [0.29, 1.95, 2.53], "Si99": [2.08, -1.12, -2.23], "Si125": [-2.74, -1.74, 0.13], "Si104": [-1.32, 2.1, -2.24], "O179": [-1.32, 2.17, 2.69], "O201": [-3.02, -1.4, 1.71], "O192": [0.92, 3.29, 1.86], "O166": [1.78, -2.59, 2.34], "H109": [-1.09, -3.69, -0.96], "O183": [3.24, -0.32, 2.47], "Ge91": [0.39, -2.28, -3.46], "Ge103": [-3.77, -0.53, -1.75]}}, "change of HSE06's formation energy in a cell of twice the area, eV": 0.0}], "to_add_to_HSE06's_formation_energies_eV": {"with Si from amorphous SiO₂ that is in equilibrium with the element O": -8.58}, "charges_tried_and_not_held": {"HSE06": {"−1": "an electron lay in the stack's own empty states, wholly or in part"}, "r²SCAN": {"−1": "an electron lay in the stack's own empty states, wholly or in part", "−2": "an electron lay in the stack's own empty states, wholly or in part", "−3": "an electron lay in the stack's own empty states, wholly or in part", "−4": "an electron lay in the stack's own empty states, wholly or in part"}}, "agreement_of_the_functionals": {"formation_energies_of_one_sign": "1 of 1"}, "run_times": ["r²SCAN relaxation in our DFT code (208 atoms): 37 s on 16 vCPUs (AMD EPYC).", "search of the defect's forms with the learned potential PET-MAD, 2 runs (208 atoms): 157 to 280 s each on 16 vCPUs (AMD EPYC, Intel Xeon).", "r²SCAN single point with a search for lower states in our DFT code (208 atoms): 97 s on 16 vCPUs (AMD EPYC).", "r²SCAN rough single points on the proposed forms in our DFT code, 2 runs (208 atoms): 60 to 98 s each on 16 vCPUs (AMD EPYC, AMD EPYC 9755).", "r²SCAN relaxation in our DFT code, 6 runs (208 atoms): 11 to 25 s each on one H100.", "relaxations with a learned potential, and not DFT, 2 runs (208 atoms): 4 to 8 s each on one shared H100.", "r²SCAN single point with a search for lower states in our DFT code (208 atoms): 12 s on one H100.", "HSE06 relaxation in our DFT code (208 atoms): 221 s on 16 vCPUs (AMD EPYC).", "HSE06 single point with a search for lower states in our DFT code, 2 runs (208 atoms): 29 to 34 s each on one H100.", "HSE06 relaxation in our DFT code, 3 runs (208 to 416 atoms): 14 to 56 s each on one H100.", "HISS single point with a search for lower states in our DFT code (208 atoms): 49 s on one H100.", "HISS single point with a search for lower states in our DFT code (208 atoms): 58 s on one H200.", "TASK single point with a search for lower states in our DFT code (208 atoms): 13 s on one H100.", "TASK single point with a search for lower states in our DFT code (208 atoms): 91 s on 16 vCPUs (AMD EPYC).", "HSE06 relaxation in our DFT code (416 atoms): 40 s on one H200."]}